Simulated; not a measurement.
{"formula": "Pd2Pt2SeS3", "space_group": "P-4m2", "property": "relaxed structure and formation energy", "method": {"name": "r²SCAN", "program": "our DFT code", "known_error": "On compounds other than oxides and halides in our tests, it missed measured formation enthalpies by 0.06 eV per atom and volumes by 1.6% on average. Its competing phases and elements may have used any of our builds. Put on one zero, their energies agreed within 0.13 meV per atom in nine of ten, but about one magnetic run in fifty ended in another state."}, "notes": ["A learned potential took the relaxation's first steps, and DFT finished it. No distortion of lower symmetry was looked for, except any that an order of spins or orbitals brings, so the crystal may be unstable against one.", "The hull is built from a list of measured and predicted phases of these elements, in the same method. Most of those were relaxed by a learned potential and then loosely by DFT, which in a few left the potential's cell as it was.", "In our tests the cohesive energies of 22 transition metals missed by 0.4 eV per atom on average, and a compound carries its elements' errors in proportion.", "A label such as S1 counts that element's sites, in the structure's order.", "Our list of phases has no other structure of this formula, so none was compared."], "caution": "Some of these results are doubtful; see the notes after them.", "structure": {"cell": {"a": 3.531, "c": 12.473}, "sites": [["Pd", "2g", 0, 0.5, 0.1338], ["Pt", "2g", 0, 0.5, 0.6215], ["Se", "1a", 0, 0, 0], ["S", "1d", 0, 0, 0.5], ["S", "2e", 0, 0, 0.2573]], "relaxed_in": "r²SCAN", "before_relaxation": {"source": "a calculated one, made by putting other elements into a structure from the Materials Project or the Crystallography Open Database and relaxing it with the learned potential PET-OMat", "space_group": "P-4m2", "cell": {"a": 3.576, "c": 12.451}, "sites": [["Pd", "2g", 0, 0.5, 0.134], ["Pt", "2g", 0, 0.5, 0.6211], ["Se", "1a", 0, 0, 0], ["S", "1d", 0, 0, 0.5], ["S", "2e", 0, 0, 0.2577]]}}, "values": {"formation_energy_eV_per_atom": -0.469, "energy_above_hull_meV_per_atom": 20, "cohesive_energy_eV_per_atom": 4.34, "band_gap_eV": 0.0, "states_at_fermi_level_per_eV_per_atom": 0.07, "unenhanced_sommerfeld_coefficient_mJ_per_K2_per_mol_of_atoms": 0.16, "density_g_per_cm3": 8.31, "volume_Å3_per_atom": 19.44, "magnetic_order": "none", "formation_energy_with_spin_orbit_eV_per_atom": -0.454, "band_gap_with_spin_orbit_eV": 0.0, "states_at_fermi_level_with_spin_orbit_per_eV_per_atom": null, "dimensions_of_bonding": 3, "is_polar": false, "nearest_neighbours_Å": {"Pt–S": 2.32, "Pd–S": 2.34, "Pd–Se": 2.43}, "neighbours": {"Pd": "2 S at 2.34 Å and 2 Se at 2.43 Å [PdS₂Se₂ square, angles 84 to 98°]", "Pt": "4 S (2 at 2.32 and 2 at 2.33 Å) [PtS₄ square, angles 81 to 99°]", "Se": "4 Pd at 2.43 Å", "S1": "4 Pt at 2.33 Å", "S2": "2 Pt at 2.32 Å and 2 Pd at 2.34 Å"}, "shortest_distances_of_other_pairs_Å": {"Pd–Pd": 3.53, "Pt–Pt": 3.53, "Pd–Pt": 3.94}, "lowest_mixture_of_other_formulas": [{"formula": "PtS", "space_group": "P4_2/mmc", "share_of_atoms": 0.5, "formation_energy_eV_per_atom": -0.546, "structure_is_from": "the Materials Project"}, {"formula": "Pd3Se2S", "space_group": "P4_2/mbc", "share_of_atoms": 0.375, "formation_energy_eV_per_atom": -0.42, "structure_is_from": "the Materials Project"}, {"formula": "PdS", "space_group": "P4_2/m", "share_of_atoms": 0.125, "formation_energy_eV_per_atom": -0.467, "structure_is_from": "the Materials Project"}], "energy_above_that_mixture_meV_per_atom": 20}, "notes_on_the_results": {"notes": ["The values with spin–orbit coupling rest on a further run, with no atom moved. All the others leave it out. In our tests on six compounds, our DFT code and VASP differed by 0.01 eV per atom on average in the coupling's effect on the formation energy. The states vary steeply with energy near the Fermi level, so their average can be far from the density at that level itself.", "The states at the Fermi level are averaged over about 0.1 eV. Its bands overlap so little that this average may be what gives it most of them, so they and the Sommerfeld coefficient are only rough.", "Through its 2 Se and 2 S, Pd shares edges with 2 Pd, and corners with 4 Pd (Pd–Se–Pd 118°) and 4 Pt. Through its 4 S, Pt shares edges with 2 Pt, and corners with 4 Pd and 4 Pt (Pt–S–Pt 115°).", "The formation energy is relative to fcc Pd (ferromagnetic in r²SCAN, unlike the real metal; the moments lower that metal by about 10 meV per Pd atom), fcc Pt, trigonal Se and orthorhombic S₈.", "No lower state came from starting with parallel spins.", "Any gap is under 0.05 eV, as the valence and conduction bands touch or nearly do.", "With spin–orbit coupling it has no gap, as the valence and conduction bands touch. Without it there is none, as they touch.", "Its bands, in r²SCAN, touch or overlap only slightly, and that functional can close a real gap."]}, "run_times": {"relaxation_and_ground_state": ["Our DFT code, r²SCAN single point, 5 runs (8 atoms): from 12 s (64 k-points, spin-polarised) to 28 s (588 k-points) on 4 vCPUs (AMD EPYC), summing to 90 s.", "Our DFT code, r²SCAN relaxation (8 atoms, 256 k-points, 5 steps): 25 s on 4 vCPUs (AMD EPYC).", "Our DFT code, r²SCAN single point with band energies, 2 runs (8 atoms, 288 k-points): 20 s (bands at 24 k-points) and 29 s (bands at 156 k-points) on 4 vCPUs (AMD EPYC).", "Our DFT code, r²SCAN single point with band energies (8 atoms, 288 k-points, bands at 473 k-points): 18 s on 16 vCPUs (AMD EPYC).", "Our DFT code, r²SCAN single point with density of states (8 atoms, 128 k-points, 1,024-point k-mesh for the density of states): 33 s on 4 vCPUs (AMD EPYC).", "Our DFT code, r²SCAN+SOC single point with density of states (8 atoms, 128 k-points, 1,024-point k-mesh for the density of states): 51 s on 16 vCPUs (AMD EPYC).", "Our DFT code, r²SCAN+SOC single point with band energies, 2 runs (8 atoms, 128 k-points): 10 s (bands at 12 k-points) and 17 s (with a search for the band edges over many further k-points) on 16 vCPUs (AMD EPYC).", "Together these used 39 vCPU-minutes."]}}